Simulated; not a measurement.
{"material": "amorphous Fe₈₄.₇B₇.₈P₃.₈Si₂.₈Cu₀.₇C₀.₂", "nominal_atomic_percent": {"B": 7.8, "C": 0.2, "Cu": 0.7, "Fe": 84.7, "P": 3.8, "Si": 2.8}, "how_its_cells_were_made": "The learned potential PET-OMat-S 1.0 cooled 4 melts of about 98 atoms (starting temperature 2500 to 2700 K) at 68 to 75 K/ps, with its pressure corrected to DFT's, to 45% of their starting temperature, and then to 300 K in a few ps. VASP, in r²SCAN at one k-point, with collinear spin from a ferromagnetic start, then relaxed each glass's atoms and volume at 0 K. So fast a quench leaves more disorder than a real glass has, and the composition may really crystallise or unmix.", "cell": "Number 1 of 4. One cell's values scatter about the glass's.", "atoms_in_the_cell": {"B": 8, "Fe": 85, "P": 4, "Si": 3}, "structure": {"method": "A learned potential's quench, relaxed in r²SCAN by VASP.", "cubic_cell_side_angstrom": 10.455, "positions_angstrom": {"B": [[8.3, 10.28, 9.44], [5.6, 0.11, 3.52], [1.43, 7.83, 4.04], [4.44, 2.54, 1.79], [0.73, 6.06, 4.01], [5.92, 5.66, 8.13], [3.02, 9.9, 0.47], [7.33, 5.81, 5.44]], "Fe": [[6.64, 7.28, 6.81], [7.78, 5.35, 1.06], [6.58, 1.35, 1.47], [8.38, 3.1, 2.21], [6.51, 9.72, 10.31], [8.93, 6.8, 6.61], [4.64, 8.34, 0.78], [2.16, 0.1, 9.11], [1.23, 5.65, 0.43], [2.18, 5.47, 7.35], [0.8, 0.13, 0.75], [2.53, 8.98, 2.46], [2.7, 1.64, 0.83], [6.69, 9.19, 2.27], [8.04, 9.35, 6.0], [10.02, 2.63, 6.24], [3.28, 8.29, 5.25], [1.67, 1.63, 5.16], [8.86, 9.41, 0.83], [9.78, 0.44, 4.97], [5.9, 6.54, 2.32], [0.32, 6.87, 8.57], [6.3, 10.12, 7.75], [7.16, 7.51, 0.39], [9.63, 7.04, 0.25], [4.15, 4.32, 8.37], [0.14, 9.16, 2.65], [8.04, 4.46, 6.7], [5.46, 5.61, 10.33], [0.97, 6.84, 5.96], [4.71, 8.44, 3.28], [10.36, 9.57, 9.18], [3.27, 4.08, 0.68], [9.67, 4.4, 10.26], [3.82, 8.84, 9.11], [1.53, 4.11, 9.25], [4.98, 2.05, 7.67], [0.92, 7.01, 2.22], [3.39, 6.43, 1.58], [4.28, 6.49, 7.15], [9.86, 5.09, 2.32], [8.08, 2.79, 4.68], [1.97, 2.75, 7.21], [5.26, 6.43, 4.8], [6.52, 3.79, 8.48], [5.76, 1.1, 5.55], [2.04, 8.45, 7.58], [8.87, 3.04, 8.5], [8.58, 7.25, 2.4], [1.51, 4.3, 5.12], [5.84, 4.0, 5.87], [5.92, 3.99, 1.68], [4.59, 0.5, 9.75], [9.4, 0.92, 2.43], [7.99, 5.87, 8.88], [0.04, 2.81, 3.72], [5.64, 2.37, 3.55], [0.49, 1.88, 9.08], [1.39, 0.75, 2.99], [2.86, 6.39, 3.94], [3.81, 2.66, 5.48], [7.32, 7.5, 4.38], [9.07, 1.43, 0.06], [8.98, 0.53, 7.66], [7.48, 0.71, 3.9], [8.27, 8.37, 8.59], [4.33, 4.47, 3.4], [0.6, 2.86, 1.25], [1.69, 8.21, 0.08], [0.87, 0.45, 7.11], [9.47, 5.1, 4.83], [7.13, 4.83, 3.64], [6.98, 1.45, 9.17], [5.13, 2.75, 10.25], [9.85, 7.88, 4.59], [3.14, 6.44, 9.47], [5.78, 9.25, 5.2], [1.78, 4.64, 2.64], [10.36, 4.73, 7.41], [4.39, 0.32, 1.87], [3.4, 0.25, 6.74], [3.65, 0.28, 4.26], [5.81, 7.58, 8.96], [2.87, 2.54, 3.15], [1.39, 9.59, 5.09]], "P": [[7.51, 3.24, 0.06], [3.67, 4.94, 5.64], [8.57, 9.34, 3.51], [4.64, 8.66, 7.05]], "Si": [[3.1, 2.31, 9.14], [7.37, 2.13, 6.87], [10.2, 8.81, 6.89]]}}, "density": {"method": "The volume that VASP's r²SCAN gave after the learned potential's quench.", "known_error": "Against 31 measured amorphous metals it was 3% high on average, and its root-mean-square error in a change was 9%.", "g_per_cm3": 7.33}}